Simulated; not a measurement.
{"formula": "Ca2CuAu3", "space_group": "Fmmm", "property": "Mössbauer parameters", "of": {"nucleus": "197Au"}, "method": {"name": "r²SCAN", "program": "dft", "known_error": "Those of linear gold(I) were 11 to 38% too small, and those of square-planar gold(III) up to 1.9 mm/s off, most of all where the measured one is near zero."}, "notes": ["Spin–orbit coupling is left out, which can move the gradients at and beside Au. In our tests it moved some heavy elements' by next to nothing, and Bi's in Bi₂Se₃ by over half.", "The line was fitted to shifts from −1.47 to +2.45 mm/s, so one outside that range may be further off."], "values": {"sites": {"Au1": {"isomer_shift_mm_per_s": null, "quadrupole_splitting_mm_per_s": 2.48, "Vzz_1e21_V_per_m2": 23.4, "asymmetry": 0.04, "Vzz_axis": "along a"}, "Au2": {"isomer_shift_mm_per_s": null, "quadrupole_splitting_mm_per_s": 2.55, "Vzz_1e21_V_per_m2": 24.1, "asymmetry": 0.01, "Vzz_axis": "along a"}}}, "structure": {"cell": {"a": 7.272, "b": 9.126, "c": 15.76}, "sites": [["Ca", "8f", 0.25, 0.25, 0.25], ["Ca", "8g", 0.2484, 0, 0], ["Cu", "8i", 0, 0, 0.3329], ["Au", "8i", 0, 0, 0.1732], ["Au", "16m", 0, 0.2379, 0.413]], "relaxed_in": "r²SCAN", "starting_structure": "a calculated one from the Alexandria database"}, "ground_state": {"method": "r²SCAN", "program": "dft", "energy_above_hull_meV_per_atom": 47, "magnetic_order": "none"}, "notes_on_the_results": {"notes": ["The parameters are for atoms at rest. Velocities are for the γ ray of 77.3 keV. The splitting has the sign of eQVzz, for the ground level's tabulated quadrupole moment Q of +547 mb (Stone, IAEA, INDC(NDS)-0833, 2021). A site's number counts its element's sites in the structure's order.", "At Au1 the isomer shift comes out as +5.50 mm/s.", "At Au2 the isomer shift comes out as +5.39 mm/s.", "By Löwdin's projections in the DFT code, Au1's d orbitals hold 9.74 electrons, and dxy + dx²−y² − (dxz + dyz)/2 − dz² is −0.03, with z along the axis of Vzz; Au2's d orbitals hold 9.74 electrons, and dxy + dx²−y² − (dxz + dyz)/2 − dz² is −0.03, with z along the axis of Vzz. These counts move charge from anions to cations, so they compare only between sites with like neighbours, and to about 0.03 electron. A positive imbalance makes Vzz more positive, but uneven p orbitals, which aren't counted, often outweigh it.", "The isomer shift is against a source in Pt, from the density at the nucleus by a straight line that is fitted to the measured shifts of 12 sites. It misses those by nearly a fifth of their range, so the shift isn't given as a value."]}, "run_times": {"this_property": ["r²SCAN single point with electric field gradients (12 atoms, 720 k-points): 78 s on 4 vCPUs (Intel Xeon).", "r²SCAN single point with electric field gradients on a coarser k-mesh as a check (12 atoms, 320 k-points): 1.7 min on 4 vCPUs (Intel Xeon).", "r²SCAN single point (12 atoms, 320 k-points): 48 s on 4 vCPUs (AMD EPYC).", "Together these used 15 vCPU-minutes."]}}